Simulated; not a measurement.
{"formula": "Sr3CuGa3", "space_group": "C2/m", "property": "relaxed structure and formation energy", "method": {"name": "r²SCAN", "program": "dft", "known_error": "On alloys and other crystals with few anions or none in our tests, it missed measured formation enthalpies by 0.05 eV per atom and volumes by 1.5% on average. Its competing phases and elements may have used any of our builds. Put on one zero, their energies agreed within 0.13 meV per atom in nine of ten, but about one magnetic run in fifty ended in another state."}, "notes": ["A learned potential took the relaxation's first steps, and DFT finished it. No distortion of lower symmetry was looked for, except any that an order of spins or orbitals brings, so the crystal may be unstable against one.", "The hull is built from a list of measured and predicted phases of these elements, in the same method. Most of those were relaxed by a learned potential and then loosely by DFT, which in a few left the potential's cell as it was.", "In our tests the cohesive energies of 22 transition metals missed by 0.4 eV per atom on average, and a compound carries its elements' errors in proportion.", "The states at the Fermi level are averaged over about 0.1 eV.", "A label such as Sr1 counts that element's sites, in the structure's order.", "The formation energy is relative to fcc Sr (ferromagnetic in r²SCAN, unlike the real metal; the moments lower that metal by about 8 meV per Sr atom), fcc Cu and α-Ga.", "Our list of phases has no other structure of this formula, so none was compared."], "structure": {"cell": {"a": 11.871, "b": 4.348, "c": 15.577, "beta": 108.72}, "sites": [["Sr", "4i", 0.0113, 0, 0.3878], ["Sr", "4i", 0.1112, 0, 0.9225], ["Sr", "4i", 0.2406, 0, 0.2333], ["Cu", "4i", 0.2843, 0, 0.6148], ["Ga", "4i", 0.3035, 0, 0.4589], ["Ga", "4i", 0.4013, 0, 0.9216], ["Ga", "4i", 0.4609, 0, 0.7634]], "relaxed_in": "r²SCAN", "before_relaxation": {"source": "a calculated one from the Alexandria database", "space_group": "C2/m", "cell": {"a": 11.864, "b": 4.406, "c": 15.723, "beta": 108.71}, "sites": [["Sr", "4i", 0.0126, 0, 0.3869], ["Sr", "4i", 0.1116, 0, 0.9225], ["Sr", "4i", 0.2416, 0, 0.233], ["Cu", "4i", 0.2813, 0, 0.6147], ["Ga", "4i", 0.3091, 0, 0.4591], ["Ga", "4i", 0.4014, 0, 0.922], ["Ga", "4i", 0.4605, 0, 0.7638]]}}, "values": {"formation_energy_eV_per_atom": -0.378, "energy_above_hull_meV_per_atom": 60, "cohesive_energy_eV_per_atom": 2.92, "band_gap_eV": 0.0, "states_at_fermi_level_per_eV_per_atom": 0.66, "unenhanced_sommerfeld_coefficient_mJ_per_K2_per_mol_of_atoms": 1.56, "density_g_per_cm3": 4.67, "volume_Å3_per_atom": 27.2, "magnetic_order": "none", "dimensions_of_bonding": 3, "is_polar": false, "nearest_neighbours_Å": {"Cu–Ga": 2.51, "Ga–Ga": 2.77, "Sr–Ga": 3.25, "Sr–Cu": 3.27}, "neighbours": {"Sr1": "3 Cu (2 at 3.27 and 1 at 3.50 Å), 7 Ga at 3.29 to 3.71 Å and 3 Sr (1 at 3.59 and 2 at 3.98 Å) [1 more Cu at 3.96 Å]", "Sr2": "7 Ga (4 at 3.30, 2 at 3.35 and 1 at 3.45 Å) and 6 Sr at 4.04 to 4.11 Å", "Sr3": "6 Ga at 3.25 to 3.53 Å, 2 Cu at 3.29 Å and 6 Sr at 3.98 to 4.17 Å", "Cu": "4 Ga (1 at 2.51, 2 at 2.52 and 1 at 2.58 Å) and 5 Sr (2 at 3.27, 2 at 3.29 and 1 at 3.50 Å)", "Ga1": "3 Cu (1 at 2.51 and 2 at 2.52 Å), 2 Ga at 3.00 Å and 6 Sr at 3.29 to 3.71 Å", "Ga2": "2 Ga at 2.77 and 2.79 Å (113° apart) and 7 Sr (2 at 3.28, 4 at 3.30 and 1 at 3.45 Å)", "Ga3": "1 Cu at 2.58 Å, 1 Ga at 2.77 Å (Cu–Ga–Ga 116°) and 7 Sr at 3.25 to 3.53 Å"}, "lowest_mixture_of_other_formulas": [{"formula": "Sr8Ga7", "space_group": "P2_13", "share_of_atoms": 0.595, "formation_energy_eV_per_atom": -0.481, "structure_is_from": "the Materials Project"}, {"formula": "SrCu2Ga", "space_group": "R-3m", "share_of_atoms": 0.286, "formation_energy_eV_per_atom": -0.279, "structure_is_from": "the Materials Project"}, {"formula": "SrGa2", "space_group": "P6/mmm", "share_of_atoms": 0.119, "formation_energy_eV_per_atom": -0.602, "structure_is_from": "the Materials Project"}], "energy_above_that_mixture_meV_per_atom": 60}, "notes_on_the_results": {"notes": ["The relaxed crystal is itself among the listed phases, one from Alexandria.", "No moments survive from a start with parallel spins."]}, "run_times": {"relaxation_and_ground_state": ["The learned potential PET-MAD, first guess at the structure, which DFT may not use (14 atoms): 13 s on 4 vCPUs (Intel Xeon).", "r²SCAN single point (14 atoms, 36 k-points, spin-polarised): 31 s on 4 vCPUs (AMD EPYC).", "r²SCAN single point, 3 runs (14 atoms): from 13 s (108 k-points, light settings) to 20 s (288 k-points) on 16 vCPUs (AMD EPYC), summing to 49 s.", "r²SCAN relaxation (14 atoms, 120 k-points, 7 steps): 27 s on 16 vCPUs (AMD EPYC).", "r²SCAN single point with band energies (14 atoms, 144 k-points, bands at 183 k-points): 41 s on 16 vCPUs (Intel Xeon).", "Together these used 34 vCPU-minutes."]}}